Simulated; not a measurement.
{"formula": "LaCu2O4", "space_group": "I4_1/a", "property": "surface energy and band edges", "of": {"face": "(0 0 1)", "termination": "half a plane of Cu, with 2 O at 0.76 Å beneath it as cut"}, "method": {"name": "r²SCAN on a slab", "program": "dft", "known_error": "Magnets with a gap are untested, and on ten faces of other crystals ionisation energies were on average 0.8 eV too low in r²SCAN and 0.4 eV off in HSE06, and up to 1.7 and 1.1 too low."}, "notes": ["The slab was started in the crystal's magnetic order, and no other was tried at the face.", "The moments are sizes, for each element's outermost atoms, however deep those lie. Each is within a sphere whose radius is about 0.4 of its atom's shortest bond, so a change in that bond at the face changes the value by that alone.", "The cut leaves half of one plane on each side, and a face that ends in a whole plane can have very different values.", "The cut breaks 11.6 Cu–O (1.92 to 1.94 Å) and 11.6 La–O (2.52 Å) bonds per nm², for the two new faces together.", "The slab's atoms weren't shaken in DFT, so any distortion that orders the orbitals at the face may have been missed. In our tests with a U on six faces whose ions have a choice of orbitals, shaking lowered two surface energies, by 12 and 23%.", "The slab is bare and stoichiometric. A learned potential (PET-OMat) chose its cut and starting positions, from which r²SCAN relaxed it, with its middle held. A reconstruction may have been missed.", "The remaining notes are on the crystal's structure and ground state.", "r²SCAN can choose the wrong magnetic order, or give one to a crystal that really has none."], "caution": "Some of these results are doubtful; see the notes after them.", "structure": {"origin_choice": 2, "cell": {"a": 5.879, "c": 9.746}, "sites": [["La", "4a", 0, 0.25, 0.125], ["Cu", "8d", 0, 0, 0.5], ["O", "16f", 0.143, 0.0248, 0.3261]], "relaxed_in": "r²SCAN", "starting_structure": "a calculated one from the Alexandria database", "slab": {"atoms": 140, "thickness_A": 24.4, "surface_cell": {"a": 5.91, "b": 11.69, "gamma": 88.4}}}, "values": {"surface_energy_J_per_m2": 1.24, "ionisation_energy_eV": 4.35, "electron_affinity_eV": 3.95, "gap_at_face_eV": 0.4, "tensile_surface_stress_averaged_over_directions_N_per_m": 1.2, "outer_atoms_move_out_from_slab_middle_A": {"Cu": -0.65}, "moment_within_spheres_of_topmost_atoms_μB": {"Cu": 0.56}, "their_moment_within_spheres_in_the_crystal_μB": {"Cu": 0.56}}, "ground_state": {"method": "r²SCAN", "program": "dft", "energy_above_hull_meV_per_atom": 0, "magnetic_order": "antiferromagnetic"}, "notes_on_the_results": {"notes": ["Relaxing forms new Cu–O bonds of 1.83 Å in place of severed ones.", "It moves Cu atoms by up to 1.6 Å, so the values are of a face that has rearranged, and may no longer end as it was cut.", "A calculation of the band edges in HSE06 failed.", "The remaining notes are on the crystal's structure and ground state.", "In its magnetic order, a distortion strains the crystal by up to 1.5% and shifts atoms by up to 0.05 Å, which is averaged out in the structure that is given.", "Without a U, the gap in r²SCAN of a compound with moments on an open d shell can be several times too narrow."]}, "run_times": {"this_property": ["The learned potential PET-OMat, first guess at the structure, which DFT may not use (14 atoms): 9 s on 4 vCPUs (AMD EPYC).", "The learned potential PET-OMat, screening and relaxations of candidate slabs, 3 runs (at most 96 atoms): from 1.9 min (1 face) to 7.5 min (12 faces) on 16 vCPUs (AMD EPYC), summing to 12 min.", "r²SCAN single point, 20 runs (spin-polarised): from 17 s (14 atoms, 175 k-points) to 15 min (98 atoms, 54 k-points, cell with vacuum) on 16 vCPUs (AMD EPYC), summing to 81 min.", "r²SCAN single point, 2 runs (54 k-points, spin-polarised, cell with vacuum): 12 min (98 atoms) and 15 min (112 atoms) on 32 vCPUs (AMD EPYC).", "r²SCAN relaxation in a fixed cell, 7 runs (spin-polarised, cell with vacuum): from 2.6 min (84 atoms, 8 k-points, 6 steps) to 9.9 min (98 atoms, 24 k-points, 6 steps) on 16 vCPUs (AMD EPYC), summing to 45 min.", "r²SCAN single point with band energies, 4 runs (spin-polarised): from 15 s (14 atoms, 5×5×5 k-mesh, bands at 1 k-point) to 18 min (98 atoms, 54 k-points, bands at 17 k-points, cell with vacuum) on 16 vCPUs (AMD EPYC), summing to 41 min.", "r²SCAN single point with band energies (14 atoms, 48 k-points, bands at 1 k-point, spin-polarised): 12 s on 4 vCPUs (AMD EPYC).", "HSE06 single point with band energies (14 atoms, 48 k-points, bands at 1 k-point, spin-polarised): 46 s on 16 vCPUs (AMD EPYC).", "HSE06 single point (70 atoms, 8 k-points, spin-polarised, cell with vacuum): 4.6 h on 32 vCPUs (AMD EPYC).", "HSE06 single point, unfinished, 2 runs (84 atoms, 6 k-points, spin-polarised, cell with vacuum): 5.0 h each on 32 vCPUs (AMD EPYC).", "Together these used 531 vCPU-hours.", "These runs were for 4 cuts of its faces together."]}}